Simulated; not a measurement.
{"step": "SiI2OCH3* → SiIOCH3* + I*", "face": "TaSi₂(10-12)", "about": "Part of a network of reactions for the thermal atomic layer deposition of TaSi2 on itself. The slab was cut from the crystal at rev-vdW-DF2's lattice (a = 4.800, c = 6.586 Å), and is 7.6 Å thick, with its lowest 52% of atoms held and Si outermost. In rev-vdW-DF2 it had the lowest surface energy of 24 endings of 6 low-index faces that aren't polar, each in its smallest cell, at chemical potentials midway between those of the film's equilibria with its two neighbouring solids. In rev-vdW-DF2's tests of this slab with Cl, CO and an adatom, a finer k-mesh than the energies' moved an energy of adsorption by up to 0.009 eV (0.6%), a wider cell (where the site was the same) by 0.01 eV (0.7%), and more held layers by 0.06 eV (3.8%), where the percentages are of those energies' mean size.", "method": "Plane-wave PAW DFT in our DFT code. rev-vdW-DF2 made the structures and vibrations, from starts that learned potentials proposed, and r²SCAN+rVV10, optB88-vdW and RPBE are single points on those structures. optB88-vdW is close kin to rev-vdW-DF2, so their agreement shows little, and RPBE has no dispersion, so it binds large fragments too weakly. A star marks what is adsorbed. Each fragment is alone in its cell on a clean face, where a film that grows is crowded and rough. Energies are electronic, with no zero-point energy unless they say so. The slab is Ta27Si60, with its lowest 45 atoms held, in a cell of 1.53 nm² by 25 Å, with a dipole correction. Its k-mesh is 2×2 shifted for structures and 3×3 shifted for energies, which are extrapolated from a Gaussian smearing of 0.2 eV. Each energy had a search for lower electronic states. rev-vdW-DF2's also tested for a magnet, and the other methods have spin only where it found one. Wavenumbers are with the slab held still, so by the reduced mass the stretch of a bond to one of its atoms is too low, by up to about half where that atom is much the lighter. Reactants and products are each at their lowest found, and apart, from runs that aren't among those timed here. Atoms count as bonded within 1.22 times the sum of their covalent radii plus 0.1 Å, and hollows of different stacking aren't told apart.", "search": "The learned potential PET-MAD began 18 scans and 40 guesses with the bonds half made, and refined the lowest, which it also tried at 24 other places. Another learned potential climbed from 32 copies of the lowest tops. DFT tried 3 of the lowest paths, and a lower one may exist. Moves between sites and conformers are taken to be faster than the step. One calculator jumped between all these structures, which is the likely cause of any warning on its trajectory's energy.", "known_errors": ["Against 15 barriers of small molecules on Ru, Rh, Ir and NiAl, derived from measurements (three are those of functionals that match molecular beams, one of them RPBE), the mean absolute error was 0.41 eV (46% of the mean size) in rev-vdW-DF2, 0.50 (55%) in r²SCAN+rVV10, 0.35 (39%) in optB88-vdW and 0.16 (18%) in RPBE. On average rev-vdW-DF2 put the 7 from the gas 0.56 eV (77%) too low, the 5 splittings on the surface 0.29 eV (31%) too low and the 3 recombinations 0.28 eV (22%) too high. In rev-vdW-DF2, 29 differences between them of over 0.2 eV (0.87 on average) were 58% off, and 86% had the right sign. So rev-vdW-DF2 missed our pass mark (0.2 eV and 25%, with differences under 50% off and 85% right in sign). RPBE met it. Trends between faces are barely tested. No measured case had a halogen, a precursor or a large ligand, or was on Mo or a silicide.", "A random 162 steps were searched again on PET-MAD alone, about three times as hard and from another seed. In rev-vdW-DF2 its top was over 0.1 eV lower (about 14% of a typical barrier) in 24, and that much higher in 11. Only 10 of the lower ones were converged saddles that lead to the products, and those were at most 0.5 eV lower.", "As a test of the program alone, VASP made r²SCAN+rVV10 single points on the same structures for 1099 steps of smaller fragments without spin. Its barriers differed from our DFT code's by a mean 0.004 eV (0.6% of their mean size), and by at most 0.03."], "outcome": "The top is a saddle that was converged on DFT's forces, with a negative curvature along its mode. DFT relaxations from its two sides gave the structures before and after it. Those could stop at 0.05 eV/Å, so either may be a shelf and no true minimum.", "top_above_the_reactants_eV": {"rev-vdW-DF2": 0.24, "r²SCAN+rVV10": 0.21, "optB88-vdW": 0.23, "RPBE": 0.3, "range": "0.09 eV, 37% of their mean size (0.03 eV without RPBE)"}, "reaction_energy_eV": {"rev-vdW-DF2": -0.4, "r²SCAN+rVV10": -0.43, "optB88-vdW": -0.32, "RPBE": -0.08, "range": "0.35 eV, 114% of their mean size (0.11 eV without RPBE)", "signs": "agree"}, "rates": {"about": "By transition-state theory, at kT/h over the highest in free energy of the top and the two sides, with no tunnelling, diffusion or count of equivalent paths. Where two fragments meet, a constant is per site, and is to be multiplied by both coverages. The adsorbate's atoms vibrate harmonically on a rigid slab, with imaginary modes and those under 50 cm⁻¹ raised to that, which understates the entropy of what is loosely bound.", "°C": [200, 300, 400], "forward": {"rev-vdW-DF2_zero_point_change_to_the_top_eV": 0.0, "rev-vdW-DF2_prefactor_over_the_top_at_300_°C_per_s": "9.2e+11", "log10_rate_constant_per_s": {"rev-vdW-DF2": [9.4, 9.9, 10.2], "r²SCAN+rVV10": [9.7, 10.1, 10.4], "optB88-vdW": [9.5, 10.0, 10.3], "RPBE": [8.7, 9.3, 9.7], "range": [1.0, 0.8, 0.7], "range_without_RPBE": [0.3, 0.2, 0.2]}}, "backward": {"rev-vdW-DF2_zero_point_change_to_the_top_eV": 0.01, "rev-vdW-DF2_prefactor_over_the_top_at_300_°C_per_s": "2.4e+12", "log10_rate_constant_per_s": {"rev-vdW-DF2": [5.5, 6.7, 7.5], "r²SCAN+rVV10": [5.5, 6.7, 7.5], "optB88-vdW": [6.4, 7.4, 8.2], "RPBE": [8.2, 8.9, 9.4], "range": [2.7, 2.2, 1.9], "range_without_RPBE": [0.9, 0.7, 0.7]}}}, "in_rev-vdW-DF2": {"apart": {"SiI2OCH3*": "O to 1 Si; Si to 1 Si and 1 Ta; I to 1 Ta", "SiIOCH3*": "O to 1 Si; Si to 2 Si and 2 Ta", "I*": "I to 1 Si and 2 Ta"}, "along_the_path": {"before": {"eV_against_the_top_on_the_structures_mesh": -0.08, "parting_Si6–I8_Å": 2.58, "bonded": "O to 1 Ta; Si to 1 Si and 1 Ta"}, "top": {"eV_against_the_top_on_the_structures_mesh": 0.0, "parting_Si6–I8_Å": 2.96, "bonded": "O to 1 Ta; Si to 1 Si and 2 Ta; I to 1 Si"}, "after": {"eV_against_the_top_on_the_structures_mesh": -0.39, "parting_Si6–I8_Å": 3.96, "bonded": "O to 1 Ta; Si to 2 Si and 1 Ta; I to 1 Si and 1 Ta"}}, "at_the_top": {"bonds_to_the_slab_Å": {"O5–Ta(s)": [2.42], "Si6–Ta(s)": [2.51, 3.29], "Si6–Si(s)": [2.82], "I8–Si(s)": [2.68]}, "own_bonds_Å": {"C1–H2": 1.1, "C1–H3": 1.1, "C1–H4": 1.1, "C1–O5": 1.45, "O5–Si6": 1.72, "Si6–I7": 2.5, "Si6–I8": 2.96}, "bader_charge_e": -0.55, "bader_charges_e": {"C1": 0.42, "H2": 0.04, "H3": 0.04, "H4": 0.04, "O5": -1.36, "Si6": 1.09, "I7": -0.45, "I8": -0.37}, "work_function_eV": {"clean": 4.94, "with_it": 4.67}, "d_band_centre_of_the_bonded_atoms_when_clean_eV": 0.62, "largest_move_of_a_slab_atom_Å": 0.23, "wavenumbers_cm-1": "32i 29 36 40 81 94 121 148 159 179 188 249 325 427 595 968 1126 1148 1405 1420 1429 2934 3019 3035", "structure_Å": "C1 0.00 0.00 2.19; H2 -0.93 0.42 1.78; H3 0.74 0.80 2.35; H4 -0.20 -0.55 3.12; O5 0.53 -0.92 1.19; Si6 1.51 -2.30 1.44; I7 0.74 -3.35 3.58; I8 3.61 -0.55 2.58; Ta(s) 0.95 -0.30 -1.10; Ta(s) 2.34 -3.19 -0.76; Si(s) 3.36 -0.81 -0.07"}}, "doubts": ["Some of these results are doubtful; see the notes after them."], "notes_on_the_results": {"doubts": ["SiIOCH3* has a pose 0.47 eV lower in rev-vdW-DF2 that counts as broken, though its Si–I distance is only 3.41 Å, so its energy depends on where a bond is taken to end.", "I* moves an atom of the slab by 1.39 Å, so it doesn't simply lie on the face as that was cut."]}, "run_times": ["a search for a fragment's poses with the learned potential PET-MAD (95 atoms): 704 s on 16 vCPUs (AMD EPYC).", "a search for a step's saddles with the learned potential PET-MAD (95 atoms): 1,738 s on 16 vCPUs (Intel Xeon).", "rev-vdW-DF2 search for a saddle and its ends in our DFT code, with the learned potential PET-MAD choosing the steps (95 atoms): 3,387 s on 16 vCPUs (Intel Xeon).", "rev-vdW-DF2 relaxation of a slab in our DFT code (87 atoms): 36 s on 16 vCPUs (AMD EPYC).", "rev-vdW-DF2 single point on a slab in our DFT code, with a search for lower electronic states, 3 runs (87 to 95 atoms): 24 to 328 s each on 16 vCPUs (AMD EPYC).", "r²SCAN+rVV10 single point on a slab in our DFT code, with a search for lower electronic states, 2 runs (87 to 95 atoms): 135 to 229 s each on 16 vCPUs (AMD EPYC).", "optB88-vdW single point on a slab in our DFT code, with a search for lower electronic states, 2 runs (87 to 95 atoms): 43 to 84 s each on 16 vCPUs (AMD EPYC).", "RPBE single point on a slab in our DFT code, with a search for lower electronic states, 2 runs (87 to 95 atoms): 48 to 72 s each on 16 vCPUs (AMD EPYC).", "searches for saddles and their ends with a learned potential, and not DFT (95 atoms): 18 s on one shared H100.", "rev-vdW-DF2 force constants of an adsorbate by finite differences in our DFT code, 2 runs (95 atoms): 557 to 1,528 s each on 16 vCPUs (AMD EPYC, Intel Xeon)."]}